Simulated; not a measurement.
{"formula": "Li4CrO(PO4)2", "space_group": "P-1", "property": "Bader charges", "method": {"name": "r²SCAN+U (U = 1 eV on Cr), with Bader's analysis of the density", "program": "our DFT code", "known_error": "In our tests on over 100 crystals, our DFT code's and VASP's mean charges of an element differed by 0.01 e in the median, and by about 0.3 e at most, in perchlorates, where our DFT code's match a calculation with all the electrons."}, "notes": ["Sites are numbered by element in the order of the structure's list, and are given only where an element's atoms differ by 0.05 e or more.", "A Bader charge is not an oxidation state: in a salt it's usually smaller, and in an alloy it also counts how the atoms share the space.", "Our own script averages the atoms' charges, and gives any maximum of the density on a bond between two like atoms of a non-metal or metalloid to those atoms.", "The remaining notes are on the crystal's structure and ground state.", "r²SCAN+U can choose the wrong magnetic order, or give one to a crystal that really has none.", "With a U, an order of the d orbitals can distort a crystal far more than it really does."], "caution": "The crystal's structure or ground state is in some doubt; see the notes after the results.", "values": {"mean_charges_e": {"Li": 0.91, "Cr": 2.13, "P": 3.87, "O": -1.5}, "charges_of_unlike_sites_e": {"O1": -1.51, "O2": -1.62, "O3": -1.6, "O4": -1.5, "O5": -1.03, "O6": -1.62, "O7": -1.51, "O8": -1.52, "O9": -1.61}, "mean_basin_volumes_Å3": {"Li": 3.2, "Cr": 6.6, "P": 2.9, "O": 15.4}}, "structure": {"cell": {"a": 6.681, "b": 6.951, "c": 7.852, "alpha": 89.53, "beta": 64.87, "gamma": 89.99}, "sites": [["Li", "1a", 0, 0, 0], ["Li", "1d", 0.5, 0, 0], ["Li", "2i", 0.1064, 0.7334, 0.3024], ["Li", "2i", 0.2442, 0.4917, 0.4974], ["Li", "2i", 0.369, 0.8028, 0.7535], ["Cr", "1c", 0, 0.5, 0], ["Cr", "1e", 0.5, 0.5, 0], ["P", "2i", 0.1264, 0.2027, 0.2465], ["P", "2i", 0.3979, 0.2586, 0.7036], ["O", "2i", 0.0112, 0.7412, 0.8669], ["O", "2i", 0.0354, 0.3142, 0.4298], ["O", "2i", 0.1271, 0.9859, 0.2465], ["O", "2i", 0.1796, 0.3798, 0.7602], ["O", "2i", 0.237, 0.5822, 0.0254], ["O", "2i", 0.3448, 0.0674, 0.809], ["O", "2i", 0.3769, 0.2596, 0.1316], ["O", "2i", 0.4363, 0.6231, 0.2431], ["O", "2i", 0.499, 0.2615, 0.4915]], "relaxed_in": "r²SCAN+U (U = 1 eV on Cr)", "starting_structure": "a calculated one from the Materials Project"}, "ground_state": {"method": "r²SCAN+U", "program": "our DFT code", "energy_above_hull_meV_per_atom": 38, "magnetic_order": "ferromagnetic", "kind_of_order_is_decided_in_this_method": false}, "notes_on_the_results": {"notes": ["The remaining notes are on the crystal's structure and ground state.", "The crystal's relaxation began in space group C2/m with 32 atoms in the primitive cell, and didn't keep that symmetry.", "The magnetic order is undecided, since the lowest states are too close to rank with confidence.", "In our tests on oxides of tetravalent or pentavalent Cr, so narrow a gap in r²SCAN with a U was typically a quarter of HSE06's. So it may be several times too narrow, though the only one that we could set against measurement was too wide."]}, "run_times": {"this_property": ["Our DFT code, r²SCAN+U single point with Bader charges (32 atoms, 192 k-points, spin-polarised): 4.1 min on 16 vCPUs (Intel Xeon)."]}}